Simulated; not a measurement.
{"material": "amorphous Hf₀.₆La₀.₄O₁.₈ on Si", "family": "amorphous insulators on silicon, germanium and other cubic channels", "design": {"channel": "Si", "host": "Hf", "guest": "La", "share": 0.4, "nitrogen": 0}, "what": "one cell of amorphous Hf₀.₆La₀.₄O₁.₈", "formula": "Hf21La14O63", "method": "Quenched from the melt with the learned potential PET-MAD, which also gave the vibrations, and relaxed with its cell in r²SCAN (our DFT code). The gap with vibrations is from one snapshot, so its difference from the gap at rest is noisy. A gap is at Γ. It passes over one filled level for every 20 anions, and up to as many empty ones that are spread over fewer than ten atoms. The optical permittivity is from r²SCAN in VASP.", "check_against_measurements": {"summary": "This method failed its check, against internal photoemission from one group on 12 channels and photoemission from seven groups on silicon. Between channels, a change in the insulator's conduction edge over the channel's valence edge was 0.68 eV off (root mean square), where 0.5 was allowed and predicting no change gives 0.70. A change of insulator was 0.69 eV off for electrons, against 0.64, and 0.87 for holes, against 0.92. Without silica, both were about twice as far off as predicting no change. Against internal photoemission, the conduction edges of insulators other than silica lay 0.5 eV too low on silicon, on average, and 0.5 eV too high on germanium. Barriers for holes were 0.7 eV too high on average, and Al₂O₃'s and HfO₂'s on silicon 0.9 to 2.3 eV too high. Nine of the alloy channels weren't compared, SiGe among them. The channel's gap, which the barrier for electrons subtracts, is unchecked, as are the density, the permittivity and the bonds.", "properties": {}}, "caveats": ["By our own rule, a cell is partly crystallised if its cations' strongest Bragg peak is over half a perfect crystal's. Glassy ones have 0.15 to 0.4 of it, and some lie between.", "The hybrid's gaps of these glasses can miss those of real films by about 2 eV either way. Silica's is 9.9 eV against a measured 8.9 (Afanas'ev and Stesmans, 2000)."], "quench_ps": 14.4, "partly_crystallised": false, "density_g_cm3": 7.614, "optical_permittivity_zz": 4.104, "gap_ev": {"r2scan": 4.402, "hse06": 5.449, "dielectric_dependent_pbe0": 6.141, "dielectric_dependent_pbe0_with_vibrations": 5.842}, "cations": {"Hf": {"anions_around": 5.81, "median_bond_angstrom": 2.073}, "La": {"anions_around": 7.0, "median_bond_angstrom": 2.478}}, "largest_force_left_ev_angstrom": 0.035, "structure_from_learned_potential": {"lattice_angstrom": [[11.309, 0.0, 0.0], [0.0, 11.309, 0.0], [0.0, 0.0, 11.309]], "sites_fractional": [["Hf", 0.9292, 0.2442, 0.6956], ["O", 0.1977, 0.2301, 0.3442], ["O", 0.1922, 0.6558, 0.4161], ["O", 0.5974, 0.8098, 0.5527], ["Hf", 0.3532, 0.1373, 0.3721], ["La", 0.6418, 0.2396, 0.5052], ["La", 0.0859, 0.0035, 0.5636], ["Hf", 0.674, 0.28, 0.9025], ["O", 0.4051, 0.8139, 0.3683], ["O", 0.7586, 0.424, 0.8277], ["O", 0.7755, 0.7666, 0.0884], ["Hf", 0.4483, 0.9053, 0.5183], ["O", 0.8846, 0.9171, 0.9223], ["O", 0.4596, 0.3421, 0.7065], ["O", 0.5451, 0.1622, 0.8425], ["La", 0.0947, 0.0883, 0.1964], ["Hf", 0.3956, 0.4259, 0.5423], ["O", 0.6021, 0.8705, 0.8329], ["Hf", 0.9675, 0.7958, 0.7826], ["La", 0.7111, 0.5839, 0.9659], ["O", 0.0199, 0.89, 0.1942], ["O", 0.5722, 0.4415, 0.5014], ["O", 0.0296, 0.6666, 0.1367], ["O", 0.2943, 0.0279, 0.2355], ["La", 0.8555, 0.7512, 0.4889], ["Hf", 0.9188, 0.5236, 0.1992], ["O", 0.8575, 0.3854, 0.2927], ["O", 0.9293, 0.471, 0.0291], ["La", 0.3915, 0.1845, 0.0162], ["Hf", 0.062, 0.3578, 0.0083], ["Hf", 0.4771, 0.7465, 0.8062], ["O", 0.7383, 0.5567, 0.1702], ["O", 0.7673, 0.126, 0.9173], ["O", 0.7653, 0.8469, 0.3312], ["Hf", 0.8708, 0.5349, 0.724], ["Hf", 0.3969, 0.8926, 0.1866], ["O", 0.5782, 0.865, 0.2016], ["Hf", 0.8204, 0.2257, 0.2051], ["O", 0.0029, 0.6523, 0.6751], ["O", 0.4813, 0.0284, 0.0812], ["Hf", 0.4305, 0.1683, 0.7059], ["O", 0.347, 0.8401, 0.0221], ["O", 0.1908, 0.4589, 0.9429], ["O", 0.9373, 0.4075, 0.6203], ["O", 0.3229, 0.5222, 0.1706], ["La", 0.3854, 0.4771, 0.8443], ["La", 0.2204, 0.6781, 0.6238], ["O", 0.9958, 0.2742, 0.86], ["O", 0.5262, 0.05, 0.6171], ["O", 0.0799, 0.4205, 0.2066], ["O", 0.0275, 0.1985, 0.5589], ["O", 0.4158, 0.6138, 0.5005], ["La", 0.0223, 0.3411, 0.4176], ["O", 0.3767, 0.8388, 0.6695], ["La", 0.2356, 0.9259, 0.8705], ["Hf", 0.9486, 0.8101, 0.0597], ["O", 0.5173, 0.6386, 0.9447], ["O", 0.3108, 0.445, 0.3856], ["O", 0.7567, 0.6083, 0.6265], ["O", 0.2546, 0.7542, 0.2165], ["O", 0.5231, 0.609, 0.7123], ["O", 0.0406, 0.8546, 0.4356], ["O", 0.2036, 0.2593, 0.0876], ["O", 0.2943, 0.0247, 0.5002], ["O", 0.666, 0.2312, 0.3056], ["Hf", 0.6718, 0.713, 0.2453], ["O", 0.7368, 0.0511, 0.4802], ["Hf", 0.2555, 0.3693, 0.2281], ["Hf", 0.0886, 0.7473, 0.3034], ["O", 0.9569, 0.6285, 0.345], ["Hf", 0.5939, 0.623, 0.5436], ["O", 0.5199, 0.3588, 0.9794], ["Hf", 0.6786, 0.9992, 0.324], ["O", 0.4098, 0.2673, 0.2267], ["O", 0.8713, 0.872, 0.6568], ["O", 0.1004, 0.0296, 0.9879], ["La", 0.7138, 0.995, 0.6944], ["O", 0.7197, 0.3123, 0.0731], ["O", 0.2771, 0.4852, 0.6586], ["La", 0.2262, 0.6538, 0.0299], ["O", 0.5182, 0.6191, 0.2496], ["O", 0.3051, 0.1195, 0.8139], ["O", 0.7573, 0.2131, 0.6816], ["O", 0.9509, 0.1734, 0.3172], ["O", 0.7627, 0.0542, 0.1775], ["O", 0.0772, 0.7821, 0.9336], ["O", 0.8627, 0.665, 0.8576], ["Hf", 0.9487, 0.0939, 0.9238], ["O", 0.9565, 0.2047, 0.0761], ["O", 0.121, 0.8617, 0.7101], ["Hf", 0.3524, 0.6335, 0.3279], ["O", 0.5056, 0.0324, 0.375], ["O", 0.9685, 0.0732, 0.7487], ["La", 0.662, 0.9531, 0.0144], ["O", 0.7012, 0.6381, 0.4019], ["O", 0.4141, 0.2428, 0.5104], ["La", 0.5744, 0.4061, 0.2031], ["O", 0.3047, 0.684, 0.8304]]}, "structure_after_r2scan": {"lattice_angstrom": [[10.924, -0.222, -0.089], [-0.222, 11.553, -0.184], [-0.089, -0.184, 11.587]], "sites_fractional": [["Hf", 0.9344, 0.2499, 0.703], ["O", 0.202, 0.2121, 0.3354], ["O", 0.2012, 0.6834, 0.4166], ["O", 0.6059, 0.7986, 0.5604], ["Hf", 0.3441, 0.116, 0.3855], ["La", 0.6363, 0.2176, 0.5094], ["La", 0.0923, 0.004, 0.5918], ["Hf", 0.6765, 0.27, 0.8799], ["O", 0.4296, 0.8223, 0.3661], ["O", 0.779, 0.413, 0.8238], ["O", 0.77, 0.7726, 0.0844], ["Hf", 0.4616, 0.9035, 0.5212], ["O", 0.8873, 0.9136, 0.9242], ["O", 0.4276, 0.3362, 0.7], ["O", 0.5191, 0.1689, 0.843], ["La", 0.0958, 0.0946, 0.1888], ["Hf", 0.3787, 0.4156, 0.5407], ["O", 0.5892, 0.8847, 0.8262], ["Hf", 0.9647, 0.787, 0.7921], ["La", 0.7063, 0.5563, 0.9702], ["O", 0.0226, 0.896, 0.197], ["O", 0.5707, 0.4279, 0.4927], ["O", 0.0253, 0.6727, 0.1402], ["O", 0.2945, 0.0258, 0.237], ["La", 0.8505, 0.7555, 0.4916], ["Hf", 0.9283, 0.5226, 0.204], ["O", 0.833, 0.3897, 0.2839], ["O", 0.9302, 0.4632, 0.0373], ["La", 0.4469, 0.2255, 0.0581], ["Hf", 0.069, 0.357, 0.0169], ["Hf", 0.4822, 0.7426, 0.791], ["O", 0.7486, 0.5691, 0.1726], ["O", 0.7626, 0.1116, 0.9037], ["O", 0.7664, 0.8501, 0.3368], ["Hf", 0.868, 0.5307, 0.7174], ["Hf", 0.4012, 0.9017, 0.1825], ["O", 0.5865, 0.8823, 0.1999], ["Hf", 0.8128, 0.2244, 0.1927], ["O", 0.0039, 0.6496, 0.6802], ["O", 0.4771, 0.0398, 0.0799], ["Hf", 0.4137, 0.1628, 0.6988], ["O", 0.3593, 0.8368, 0.0255], ["O", 0.195, 0.4662, 0.9524], ["O", 0.9384, 0.4017, 0.6202], ["O", 0.2896, 0.5371, 0.2038], ["La", 0.3815, 0.4802, 0.8349], ["La", 0.2141, 0.6783, 0.6219], ["O", 0.0108, 0.2692, 0.8634], ["O", 0.5266, 0.0515, 0.619], ["O", 0.0715, 0.4064, 0.2114], ["O", 0.0326, 0.1967, 0.5702], ["O", 0.418, 0.5853, 0.468], ["La", 0.0271, 0.3282, 0.4243], ["O", 0.3788, 0.8249, 0.651], ["La", 0.2495, 0.9289, 0.8778], ["Hf", 0.9503, 0.8124, 0.0633], ["O", 0.5302, 0.6429, 0.9206], ["O", 0.2438, 0.4118, 0.4204], ["O", 0.7573, 0.5919, 0.6085], ["O", 0.2555, 0.7732, 0.217], ["O", 0.5075, 0.6002, 0.693], ["O", 0.0363, 0.8609, 0.4445], ["O", 0.2239, 0.2718, 0.0942], ["O", 0.2937, 0.0035, 0.4978], ["O", 0.6797, 0.203, 0.3156], ["Hf", 0.6744, 0.7282, 0.2348], ["O", 0.7433, 0.0438, 0.4876], ["Hf", 0.2583, 0.3732, 0.2463], ["Hf", 0.0867, 0.7633, 0.3096], ["O", 0.9577, 0.6373, 0.3463], ["Hf", 0.5901, 0.6185, 0.5402], ["O", 0.5472, 0.3873, 0.9336], ["Hf", 0.6898, 0.0076, 0.322], ["O", 0.4354, 0.3237, 0.2399], ["O", 0.8712, 0.8603, 0.6673], ["O", 0.1078, 0.0326, 0.982], ["La", 0.7246, 0.9956, 0.7022], ["O", 0.6887, 0.2709, 0.0617], ["O", 0.2707, 0.4932, 0.6534], ["La", 0.2286, 0.6596, 0.0343], ["O", 0.5127, 0.6398, 0.2221], ["O", 0.2634, 0.0874, 0.7455], ["O", 0.7495, 0.2157, 0.6949], ["O", 0.9486, 0.183, 0.3057], ["O", 0.7748, 0.0491, 0.1721], ["O", 0.0797, 0.7798, 0.9413], ["O", 0.8502, 0.6546, 0.8512], ["Hf", 0.9513, 0.0923, 0.9192], ["O", 0.9551, 0.2038, 0.068], ["O", 0.1216, 0.859, 0.726], ["Hf", 0.356, 0.6596, 0.3222], ["O", 0.5131, 0.0406, 0.3813], ["O", 0.9505, 0.0759, 0.7458], ["La", 0.6597, 0.9506, 0.0111], ["O", 0.6819, 0.6332, 0.3872], ["O", 0.4067, 0.2328, 0.5119], ["La", 0.6182, 0.445, 0.2897], ["O", 0.3073, 0.6952, 0.829]]}, "run_times": ["r²SCAN and HSE06 on the channel's crystal in our DFT code (8 atoms): 26 s on 16 vCPUs (Intel Xeon).", "melt, quench and vibrations of the glass with PET-MAD, 6 runs (98 atoms): 1,473 to 1,861 s each on 4 vCPUs (AMD EPYC).", "r²SCAN relaxation of the glass in our DFT code, 6 runs (98 atoms): 194 to 507 s each on 16 vCPUs (AMD EPYC, Intel Xeon).", "levels of the glass in our DFT code, once with HSE06 and twice with dielectric-dependent PBE0, 6 runs (98 atoms): 481 to 1,260 s each on 16 vCPUs (AMD EPYC, Intel Xeon).", "melt and quench of the insulator on the channel with PET-MAD, 10 runs (216 atoms): 485 to 1,063 s each on 16 vCPUs (AMD EPYC, Intel Xeon).", "r²SCAN relaxation of the stack in our DFT code, 10 runs (216 atoms): 216 to 613 s each on 16 vCPUs (Intel Xeon)."]}